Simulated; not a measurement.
{"formula": "Mg2SnS4", "space_group": "Pnma", "property": "point defect", "of": {"defect": "Tm on Mg's site", "site": ["Mg", "4c", 0.2306, 0.25, 0.4987]}, "method": {"name": "HSE06 supercell at one k-point, with the atoms held where r²SCAN left them after a search in PBEsol, and corrected for its size, with the 4f electrons of Tm held in the core, as many as Tm³⁺ has", "program": "VASP 6.6.1, with our DFT code for the band gap and the permittivities, and pydefect 0.10.1 for the correction", "known_error": "This sort of defect wasn't checked systematically, but donors' levels deeper than 0.1 eV were 0.3 eV from measured ones on average, and anion vacancies' 0.5 eV; any level at which the 4f shell of Tm gains or loses an electron is missing, and so is any charge that needs one."}, "notes": ["VASP then ran HSE06 on four of the defect's structures and on the perfect cell, with the atoms held. Those are the states that were stable in r²SCAN or might become so, and the hybrid hasn't tested any other charge. The valence-band top is the perfect cell's highest level, moved by r²SCAN's step from its k-point to the true top, and the gap of 3.2 eV is HSE06's by our DFT code. These values leave out spin–orbit coupling, which hardly changes the ground state's gap.", "The 4f electrons of Tm are held in the core, so any band edge, level or trapping that they would bring is left out.", "Only the nearest neighbours are listed, so longer bonds may be left out.", "The remaining notes are on the crystal's structure and ground state.", "The gap in r²SCAN is typically 20 to 30% too narrow, by our tests."], "caution": "Some of these results are doubtful; see the notes after them.", "structure": {"cell": {"a": 13.011, "b": 7.541, "c": 6.242}, "sites": [["Mg", "4a", 0, 0, 0], ["Mg", "4c", 0.2306, 0.25, 0.4987], ["Sn", "4c", 0.41, 0.25, 0.9247], ["S", "4c", 0.0752, 0.25, 0.7511], ["S", "4c", 0.4078, 0.25, 0.3036], ["S", "8d", 0.1683, 0.5041, 0.2428]], "relaxed_in": "r²SCAN", "starting_structure": "a calculated one from the Materials Project"}, "values": {"host_band_gap_eV": 3.24, "stable_charges": null, "transition_levels": [{"charges": "+1/0", "above_valence_band_eV": null, "below_conduction_band_eV": null}, {"charges": "0/-1", "above_valence_band_eV": null, "below_conduction_band_eV": null}]}, "ground_state": {"method": "r²SCAN", "program": "our DFT code", "energy_above_hull_meV_per_atom": 10, "magnetic_order": "none"}, "notes_on_the_results": {"notes": ["Charges from +1 to −1 were calculated, in a supercell of 56 atoms whose images lie 9.8 Å apart. There, at one mean-value k-point, away from Γ, VASP relaxed 13 defect structures with PBEsol, and then, with r²SCAN, the best at each charge that the defect held. A relaxation stops, often at its first step in the second functional, once it is predicted to gain under 4 meV more in the first or 8 meV in the second, and that gain is counted. One that runs out of steps may have up to 50 meV left. The size correction (after Kumagai and Oba) uses a static permittivity of 9.5 to 10.8 by axis. Of two sites it is on the one that is lowest at a charge of +1, by 0.16 eV in PBEsol. Its other charges were started only there, and on another site its levels may differ.", "As the Fermi level rises through the gap, the defect's charge seems to go from +1 to 0, then −1. (+1/0) isn't settled: at a charge of 0, the study in r²SCAN, with self-interaction taken out, traps its electron, and the hybrid binds it less than that study does, and by under 0.6 eV if at all, on a structure from that study. Whatever that state's energy, the charges +1 and −1 cross 2.86 eV above the valence-band top and 0.39 eV below the conduction-band bottom, so the donor level is at least that deep. (0/−1) isn't settled: at a charge of 0, the study in r²SCAN, with self-interaction taken out, traps its electron, and the hybrid binds it less than that study does, and by under 0.6 eV if at all, on a structure from that study. The charge of −1 may not be stable at all, since the state at a charge of 0 may lie lower.", "Counting from the valence-band top, the study from r²SCAN's energies, in the same gap, has (+1/0) at 2.40 eV. That study's energy at a charge of 0 isn't plain r²SCAN's, whose self-interaction tends to spread a carrier. The trapped electron's energy is taken from its orbital, as calculated in the same structure without that carrier. Not all of that study's levels are settled.", "At a charge of +1, it has 6 S at 2.64 to 2.75 Å, where Mg had 6 S at 2.56 to 2.74 Å. At a charge of −1, it has 6 S at 2.56 to 2.86 Å, where Mg had 6 S at 2.56 to 2.74 Å, and one Sn atom has moved 0.7 Å off its site.", "With self-interaction taken out, the study in r²SCAN traps an electron 0.84 eV from the conduction-band bottom, at a charge of 0. Methods can differ by half an eV or more on such a carrier, even on one structure.", "These further numbers aren't settled. A state at a charge of 0 isn't counted, since a carrier is bound less than in r²SCAN with its self-interaction taken out. If it is counted, then by HSE06's own states, at +1, 0 and −1, (+1/0) lies 0.40 eV below the conduction-band bottom, and (0/−1) lies 0.37 eV below the conduction-band bottom.", "No starting structure put a second electron into the first one's distortion, so a state with two may lie lower than any here, which would deepen its level or add one.", "HSE06 often makes so wide a gap too narrow, by a few tenths of an eV or, in the widest, by over 2 eV, so levels may lie further from one edge or both than is given, and one just inside the true gap may be missed."]}, "run_times": {"this_property": ["Our DFT code, r²SCAN single point (28 atoms, 18 k-points): 11 s on 4 vCPUs (AMD EPYC).", "Our DFT code, HSE06 single point (28 atoms, 18 k-points): 98 s on 32 vCPUs (Intel Xeon).", "Our DFT code, r²SCAN single point with band energies (28 atoms, 32 k-points, bands at 4 k-points): 16 s on 4 vCPUs (AMD EPYC).", "Our DFT code, r²SCAN DFPT Γ-point phonons, permittivity and Born charges with their ground state (28 atoms, 24 k-points, further k-points of its own for the field's response): 2.8 min on 16 vCPUs (AMD EPYC).", "pydefect, finite-size charge corrections, 22 runs: 2 to 3 s each on 4 vCPUs, summing to 47 s.", "Its runs, timed or not, include those on the perfect crystal, and the semilocal search for the defect's structures."]}}